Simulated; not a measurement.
{"formula": "NaLiSn2Br6", "space_group": "R3", "property": "Mössbauer parameters", "of": {"nucleus": "119Sn"}, "method": {"name": "r²SCAN+rVV10", "program": "dft", "known_error": "In our tests its isomer shifts missed 27 measured ones by 0.12 mm/s on average, and its splittings were typically a quarter off, and too large for tin(II)."}, "notes": ["The parameters are for atoms at rest. Velocities are for the γ ray of 23.87 keV. The splitting has the sign of eQVzz, for the excited level's tabulated quadrupole moment Q of −132 mb (Stone, IAEA, INDC(NDS)-0833, 2021). A site's number counts its element's sites in the structure's order.", "The isomer shift is against CaSnO₃ or SnO₂, from the density at the nucleus by a straight line that is fitted to the measured shifts of 27 sites. How well it ranks similar crystals hasn't been tested.", "Spin–orbit coupling is left out, which can move the gradients at and beside Sn. In our tests it moved some heavy elements' by next to nothing, and Bi's in Bi₂Se₃ by over half.", "The remaining notes are on the crystal's structure and ground state.", "The gap of a halide in r²SCAN+rVV10 is typically 25 to 35% too narrow, by our tests.", "With spin–orbit coupling a gap in r²SCAN+rVV10 is usually too narrow, so it needn't be nearer the real one than the gap without."], "values": {"sites": {"Sn1": {"isomer_shift_mm_per_s": 4.0, "quadrupole_splitting_mm_per_s": 0.52, "Vzz_1e21_V_per_m2": -6.26, "asymmetry": 0, "Vzz_axis": "along c"}, "Sn2": {"isomer_shift_mm_per_s": 4.05, "quadrupole_splitting_mm_per_s": 0.36, "Vzz_1e21_V_per_m2": -4.38, "asymmetry": 0, "Vzz_axis": "along c"}}, "mean_isomer_shift_mm_per_s": 4.03}, "structure": {"cell": {"a": 7.388, "c": 19.436}, "sites": [["Na", "3a", 0, 0, 0], ["Li", "3a", 0, 0, 0.4994], ["Sn", "3a", 0, 0, 0.3104], ["Sn", "3a", 0, 0, 0.811], ["Br", "9b", 0.0576, 0.3407, 0.5678], ["Br", "9b", 0.0619, 0.7007, 0.0715]], "relaxed_in": "r²SCAN+rVV10", "starting_structure": "a calculated one from the Alexandria database"}, "ground_state": {"method": "r²SCAN+rVV10", "program": "dft", "energy_above_hull_meV_per_atom": 33, "magnetic_order": "none"}, "notes_on_the_results": {"notes": ["By Löwdin's projections, Sn1's valence shell holds 1.92 s and 1.46 p electrons, of which the p orbital along the axis of Vzz holds 0.53 electrons, and the two across it 0.47 each on average; Sn2's valence shell holds 1.93 s and 1.46 p electrons, of which the p orbital along the axis of Vzz holds 0.52 electrons, and the two across it 0.47 each on average. These counts move charge from anions to cations, so they compare only between sites with like neighbours, and to about 0.03 electron. In our tests an imbalance of under 0.2 electron followed the gradient poorly. In a few test crystals an s electron was worth about +3.6 mm/s of shift, and a p electron −0.4."]}, "run_times": {"this_property": ["r²SCAN+rVV10 single point with electric field gradients (10 atoms, 5×5×5 k-mesh): 14 s on 4 vCPUs (AMD EPYC).", "r²SCAN+rVV10 single point (10 atoms, 5×5×5 k-mesh): 21 s on 4 vCPUs (AMD EPYC).", "Together these used 2.3 vCPU-minutes."]}}